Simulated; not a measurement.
{"formula": "AgGa2AsSe2", "space_group": "I-4m2", "property": "electric field gradients and quadrupole couplings", "method": {"name": "r²SCAN+rVV10", "program": "dft", "known_error": "In our tests on 74 crystals, 83 quadrupole couplings of various elements lay typically 10% from the measured ones, and within 25% four times in five, though small ones can be far off."}, "notes": ["The gradients are for atoms at rest. Vzz is the tensor's principal value of largest size. A coupling is the size of eQVzz/h, for the isotope's tabulated quadrupole moment Q (Stone, IAEA, INDC(NDS)-0833, 2021).", "The remaining notes are on the crystal's structure and ground state.", "r²SCAN+rVV10 puts Cu's and Ag's filled d levels too high, so such a compound's gap is typically 0.6 to 1.1 eV too narrow, and can close."], "values": {"sites": {"Ag": {"Vzz_1e21_V_per_m2": -6.35, "asymmetry": 0.0}, "Ga": {"Vzz_1e21_V_per_m2": -3.17, "asymmetry": 0.53, "isotope": "69Ga", "quadrupole_coupling_size_MHz": 13.1, "highest_NQR_line_MHz": 6.86}, "As": {"Vzz_1e21_V_per_m2": 0.25, "asymmetry": 0.0, "Vzz_axis": "along c", "isotope": "75As", "quadrupole_coupling_size_MHz": 1.91, "highest_NQR_line_MHz": 0.954}, "Se": {"Vzz_1e21_V_per_m2": -23.7, "asymmetry": 0.55}}}, "structure": {"cell": {"a": 3.963, "c": 18.236}, "sites": [["Ag", "2a", 0, 0, 0], ["Ga", "4e", 0, 0, 0.3273], ["As", "2c", 0, 0.5, 0.25], ["Se", "4f", 0, 0.5, 0.5946]], "relaxed_in": "r²SCAN+rVV10", "starting_structure": "a calculated one, made by putting other elements into a structure from the Materials Project or the Crystallography Open Database and relaxing it with the learned potential PET-OMat"}, "ground_state": {"method": "r²SCAN+rVV10", "program": "dft", "energy_above_hull_meV_per_atom": 24, "magnetic_order": "none"}, "notes_on_the_results": {"notes": ["By Löwdin's projections, As's p orbital along the axis of Vzz holds 1.21 electrons, and the two across it 1.22 each on average. These counts move charge from anions to cations, so they compare only between sites with like neighbours, and to about 0.03 electron. In our tests an imbalance of under 0.2 electron followed the gradient poorly."]}, "run_times": {"this_property": ["r²SCAN+rVV10 single point with electric field gradients (6 atoms, 256 k-points): 12 s on 4 vCPUs (AMD EPYC).", "r²SCAN+rVV10 single point (6 atoms, 256 k-points): 13 s on 4 vCPUs (AMD EPYC).", "Together these used 1.7 vCPU-minutes."]}}